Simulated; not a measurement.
{"formula": "TaNbSn4", "space_group": "I4/mcm", "property": "plasma frequency and Fermi velocity", "method": {"name": "r²SCAN", "program": "The DFT code and BoltzTraP2 26.3.1", "known_error": "In our tests on 28 metals, its plasma frequencies missed the measured ones by 13% in the median and were mostly too high, most of all in the magnets Fe and FeSn, at 1.7 and 2.6 times the measured."}, "notes": ["BoltzTraP2 interpolated the bands from 187 irreducible k-points. The sums over the Fermi surface are at 300 K, without spin–orbit coupling. The plasma frequency is Drude's, unscreened. All electrons are taken to have one mean free path λ, which isn't calculated. Correlations that make electrons heavier are left out.", "These are the figures of the magnetic order that is given, and can change much with that order.", "The remaining notes are on the crystal's structure and ground state.", "r²SCAN puts grey tin, the reference for Sn, about 0.1 eV per atom too far below white tin, the metal (against the real difference in Mehl et al., arXiv:2010.07168). So a metal's formation energy can be about 0.1 eV too high for each Sn atom, as our fit to measured intermetallics also finds, with a wide scatter. That changes its energy above the hull only where elemental Sn is a competing phase."], "caution": "The crystal's structure or ground state is in some doubt; see the notes after the results.", "structure": {"cell": {"a": 6.903, "c": 11.412}, "sites": [["Ta", "4c", 0, 0, 0], ["Nb", "4a", 0, 0, 0.25], ["Sn", "16l", 0.1549, 0.6549, 0.1301]], "relaxed_in": "r²SCAN", "starting_structure": "a calculated one from the Alexandria database"}, "values": {"plasma_frequency_eV": 3.53, "rms_fermi_velocity_1e5_m_per_s": 5.07, "resistivity_times_mean_free_path_1e-16_ohm_m2": 21.0, "lowest_plasma_frequency_eV": 3.46, "highest_plasma_frequency_eV": 3.57, "resistivity_times_mean_free_path_along_best_axis_1e-16_ohm_m2": 20.1, "resistivity_times_mean_free_path_along_worst_axis_1e-16_ohm_m2": 23.1, "spin_polarisation_of_current_percent": 17}, "ground_state": {"method": "r²SCAN", "program": "dft", "energy_above_hull_meV_per_atom": 98, "magnetic_order": "ferromagnetic"}, "notes_on_the_results": {"notes": ["The plasma frequency is 3.57 eV in the ab plane and 3.46 along c, with a root mean square of 3.53.", "The resistivity times λ is 20.1 × 10⁻¹⁶ Ω m² in the ab plane and 23.1 along c, with a harmonic mean of 21.0.", "The mean plasma frequency is 2.70 eV for the majority spin and 2.28 eV for the minority spin, which add in squares. In these sums the two spins have 0.28 and 0.14 states per eV and atom, with root-mean-square velocities of 4.78 and 5.58 × 10⁵ m/s. With one relaxation time, the current's spin polarisation is 17%, in favour of the majority spin.", "The remaining notes are on the crystal's structure and ground state.", "DFT often gives a metal weak moments that the real one lacks, so this one's may not be real."]}, "run_times": {"this_property": ["r²SCAN single point with band energies, 5 runs (12 atoms, 8×8×8 k-mesh, spin-polarised): from 24 s (bands at 34 k-points) to 62 s (bands at 187 k-points) on 16 vCPUs, summing to 3.1 min.", "BoltzTraP2, band interpolation and Boltzmann transport, 3 runs (12 atoms, 20 bands): from 7 s (187 irreducible k-points) to 8 s (84 irreducible k-points) on 4 vCPUs (AMD EPYC), summing to 23 s.", "Together these used 52 vCPU-minutes."]}}